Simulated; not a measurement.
{"formula": "Pb4Sn2Sb2O13", "space_group": "Imm2", "property": "electric field gradients and quadrupole couplings", "method": {"name": "r²SCAN", "program": "dft", "known_error": "In our tests on 74 crystals, 83 quadrupole couplings of various elements lay typically 10% from the measured ones, and within 25% four times in five, though small ones can be far off."}, "notes": ["The gradients are for atoms at rest. Vzz is the tensor's principal value of largest size. A coupling is the size of eQVzz/h, for the isotope's tabulated quadrupole moment Q (Stone, IAEA, INDC(NDS)-0833, 2021). A site's number counts its element's sites in the structure's order.", "Spin–orbit coupling is left out, which can move the gradients at and beside Pb, Sn and Sb. In our tests it moved some heavy elements' by next to nothing, and Bi's in Bi₂Se₃ by over half.", "We haven't compared a gradient at Pb1 and Pb2 with measurement, so the known error doesn't cover it.", "The remaining notes are on the crystal's structure and ground state.", "The gap in r²SCAN is typically 20 to 30% too narrow, by our tests.", "With spin–orbit coupling a gap in r²SCAN is usually too narrow, so it needn't be nearer the real one than the gap without."], "caution": "Some of these results are doubtful; see the notes after them.", "values": {"sites": {"Pb1": {"Vzz_1e21_V_per_m2": -21.5, "asymmetry": 0.33}, "Pb2": {"Vzz_1e21_V_per_m2": -13.6, "asymmetry": 0.65}, "Sn": {"Vzz_1e21_V_per_m2": -6.28, "asymmetry": 0.26}, "Sb": {"Vzz_1e21_V_per_m2": 7.04, "asymmetry": 0.05, "Vzz_axis": "towards a neighbouring O", "isotope": "121Sb", "quadrupole_coupling_size_MHz": 92.5, "highest_NQR_line_MHz": 27.7}, "O1": {"Vzz_1e21_V_per_m2": 0.48, "asymmetry": 0.97, "isotope": "17O", "quadrupole_coupling_size_MHz": 0.298, "highest_NQR_line_MHz": 0.079}, "O2": {"Vzz_1e21_V_per_m2": 6.55, "asymmetry": 0.94, "isotope": "17O", "quadrupole_coupling_size_MHz": 4.05, "highest_NQR_line_MHz": 1.08}, "O3": {"Vzz_1e21_V_per_m2": 9.37, "asymmetry": 0.67, "isotope": "17O", "quadrupole_coupling_size_MHz": 5.8, "highest_NQR_line_MHz": 1.62}, "O4": {"Vzz_1e21_V_per_m2": 7.16, "asymmetry": 0.57, "isotope": "17O", "quadrupole_coupling_size_MHz": 4.43, "highest_NQR_line_MHz": 1.26}, "O5": {"Vzz_1e21_V_per_m2": 9.87, "asymmetry": 0.5, "isotope": "17O", "quadrupole_coupling_size_MHz": 6.11, "highest_NQR_line_MHz": 1.75}, "O6": {"Vzz_1e21_V_per_m2": 8.87, "asymmetry": 0.49, "isotope": "17O", "quadrupole_coupling_size_MHz": 5.49, "highest_NQR_line_MHz": 1.58}, "O7": {"Vzz_1e21_V_per_m2": 8.42, "asymmetry": 0.7, "isotope": "17O", "quadrupole_coupling_size_MHz": 5.21, "highest_NQR_line_MHz": 1.45}}}, "structure": {"cell": {"a": 7.475, "b": 7.519, "c": 10.606}, "sites": [["Pb", "4c", 0.2532, 0, 0], ["Pb", "4d", 0, 0.2508, 0.2519], ["Sn", "4c", 0.2504, 0, 0.5016], ["Sb", "4d", 0, 0.2508, 0.7523], ["O", "2a", 0, 0, 0.1226], ["O", "2a", 0, 0, 0.4225], ["O", "2a", 0, 0, 0.8195], ["O", "2b", 0, 0.5, 0.0783], ["O", "2b", 0, 0.5, 0.6865], ["O", "8e", 0.1909, 0.298, 0.8759], ["O", "8e", 0.1934, 0.2043, 0.6284]], "relaxed_in": "r²SCAN", "starting_structure": "a calculated one from the Materials Project"}, "ground_state": {"method": "r²SCAN", "program": "dft", "energy_above_hull_meV_per_atom": 0, "magnetic_order": "none"}, "notes_on_the_results": {"notes": ["Among the atoms of Sb, Vzz lies along 2 different directions.", "By Löwdin's projections, Sb's p orbital along the axis of Vzz holds 0.58 electrons, and the two across it 0.59 each on average. These counts move charge from anions to cations, so they compare only between sites with like neighbours, and to about 0.03 electron. In our tests an imbalance of under 0.2 electron followed the gradient poorly.", "Where the asymmetry is near 1, Vzz's sign and axis say little."]}, "run_times": {"this_property": ["r²SCAN single point with electric field gradients (21 atoms, 5×5×5 k-mesh): 59 s on 4 vCPUs (Intel Xeon).", "r²SCAN single point (21 atoms, 5×5×5 k-mesh): 99 s on 4 vCPUs (Intel Xeon).", "Together these used 11 vCPU-minutes."]}}